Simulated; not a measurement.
{"formula": "NaF", "space_group": "Fm-3m", "property": "sound speeds, the Debye temperature, and rough estimates of the thermal conductivity", "method": {"name": "Christoffel's equation for sound, starting from the crystal as relaxed in PBE+D3", "program": "dft", "run_in": "PBE+D3", "by_quantity": ["Debye temperature, longitudinal speed of sound, transverse speed of sound: PBE+D3, from the elastic constants"], "in_general": "The elastic constants, from strained cells in the ground state's own method, give the speeds and the Debye temperature. Cahill's model gives the conductivity of a glass, and Slack's formula a rough one for the crystal, with no scattering calculated and the anharmonicity guessed from Poisson's ratio. In our test on 51 measured crystals, with r²SCAN's elastic constants, Slack's was typically off by a factor of 2.6, either way. The ground state's own program gives the stresses. Our own scripts fit the elastic constants to them, and apply the published formulas."}, "values": {"longitudinal_sound_speed_of_a_polycrystal_in_km/s": 5.78, "shear_sound_speed_of_a_polycrystal_in_km/s": 3.41, "Debye_mean_of_the_sound_speeds_in_km/s": 3.76, "highest_sound_speed_in_any_direction_in_km/s": 6.23, "lowest_sound_speed_in_any_direction_in_km/s": 3.09, "acoustic_impedance_of_a_polycrystal_in_MRayl": 16.3, "Debye_temperature_from_the_elastic_constants_in_K": 484, "least_lattice_thermal_conductivity_at_300_K_by_Cahill's_model_in_W/(m_K)": 1.12, "lattice_thermal_conductivity_at_300_K_by_Slack's_formula_in_W/(m_K)": 18.6}, "structure": {"cell": {"a": 4.628}, "sites": [["Na", "4a", 0, 0, 0], ["F", "4b", 0.5, 0.5, 0.5]], "relaxed_in": "PBE+D3", "starting_structure": "a measured one from the Crystallography Open Database"}, "notes_on_the_results": {"notes": ["Sound, from the elastic constants by the DFT code's PBE+D3: in a polycrystal 5.78 km/s lengthwise and 3.41 in shear, from a bulk modulus of 50.2 GPa, a shear modulus of 32.8 GPa and a density of 2.81 g/cm³. Its acoustic impedance is 16.3 MRayl.", "The three waves' speeds in km/s are 6.23, 3.09 and 3.09 along a. Over all directions they range from 3.09 to 6.23.", "Debye temperature: 484 K, from a mean speed of 3.76 km/s, which is over the single crystal's directions and weights the slowest waves most.", "Cahill's model gives 1.12 W/(m K) at 300 K for the conductivity that its lattice would have as a glass, which is roughly the least that it could have.", "Slack's formula gives 19 W/(m K) at 300 K, for 2 atoms in the primitive cell and a Grüneisen parameter of 1.42, which is only guessed from Poisson's ratio, 0.23. No scattering of phonons was calculated."]}, "run_times": {"this_calculation": ["PBE+D3 relaxation in a fixed cell for the elastic constants, 2 runs (2 atoms, 9×9×9 k-mesh, 1 step): 1 s each on 4 vCPUs (Intel Xeon)."]}}